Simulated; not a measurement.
{"formula": "Ca4LaO(BO3)3", "space_group": "Cm", "property": "point defect", "of": {"defect": "O vacancy", "site": ["O", "2a", 0.1734, 0, 0.0818]}, "method": {"name": "HSE06 supercell at one k-point, with the atoms held where r²SCAN left them after a search in PBEsol, and corrected for its size", "program": "VASP 6.6.1, with our DFT code for the band gap and the permittivities, and pydefect 0.10.1 for the correction", "known_error": "Seven anion vacancies' levels were 0.5 eV from measured ones on average."}, "notes": ["VASP then ran HSE06 on six of the defect's structures and on the perfect cell, with the atoms held. Those are the states that were stable in r²SCAN or might become so, and the hybrid hasn't tested any other charge. The valence-band top is the perfect cell's highest level, moved by r²SCAN's step from its k-point to the true top, and the gap of 6.1 eV is HSE06's by our DFT code.", "The remaining notes are on the crystal's structure and ground state.", "The gap in r²SCAN is typically 20 to 30% too narrow, by our tests."], "caution": "Some of these results are doubtful; see the notes after them.", "structure": {"cell": {"a": 8.147, "b": 16.047, "c": 3.628, "beta": 101.4}, "sites": [["Ca", "4b", 0, 0.1144, 0], ["Ca", "4b", 0.1287, 0.3186, 0.3381], ["La", "2a", 0.3532, 0, 0.6652], ["B", "2a", 0.7412, 0, 0.3764], ["B", "4b", 0.3128, 0.1958, 0.7578], ["O", "2a", 0.1734, 0, 0.0818], ["O", "2a", 0.5683, 0, 0.279], ["O", "4b", 0.1601, 0.1687, 0.5588], ["O", "4b", 0.322, 0.2707, 0.9453], ["O", "4b", 0.326, 0.4252, 0.4247], ["O", "4b", 0.4554, 0.1485, 0.7631]], "relaxed_in": "r²SCAN", "starting_structure": "a measured one from the Crystallography Open Database"}, "values": {"host_band_gap_eV": 6.06, "stable_charges": [2, 1, 0, -1, -2], "transition_levels": [{"charges": "+2/+1", "above_valence_band_eV": 2.93, "below_conduction_band_eV": 3.12}, {"charges": "+1/0", "above_valence_band_eV": 4.56, "below_conduction_band_eV": 1.5}, {"charges": "0/-1", "above_valence_band_eV": 5.55, "below_conduction_band_eV": 0.51}, {"charges": "-1/-2", "above_valence_band_eV": 5.88, "below_conduction_band_eV": 0.18}]}, "ground_state": {"method": "r²SCAN", "program": "our DFT code", "energy_above_hull_meV_per_atom": 1, "magnetic_order": "none"}, "notes_on_the_results": {"notes": ["Charges from +2 to −4 were calculated, in a supercell of 72 atoms whose images lie 9.8 Å apart. There, at one mean-value k-point, away from Γ, VASP relaxed 18 defect structures with PBEsol, and then, with r²SCAN, the best at each charge that the defect held. A relaxation stops, often at its first step in the second functional, once it is predicted to gain under 4 meV more in the first or 8 meV in the second, and that gain is counted. One that runs out of steps may have up to 50 meV left. The size correction (after Kumagai and Oba) uses a static permittivity of 8.8 to 14.7 by axis. Of three sites it is on the one that is lowest at a charge of +2, by 0.54 and 0.65 eV in PBEsol. Its other charges were started only there, and on another site its levels may differ. Of the six sites that O has, only three were calculated.", "As the Fermi level rises through the gap, the defect's charge goes from +2 to +1, then 0, then −1, then −2. (+2/+1) lies 2.93 eV above the valence-band top and 3.12 eV below the conduction-band bottom. (+1/0) lies 4.56 eV above the valence-band top and 1.50 eV below the conduction-band bottom. (0/−1) lies 5.55 eV above the valence-band top and 0.51 eV below the conduction-band bottom. (−1/−2) lies 5.88 eV above the valence-band top and 0.18 eV below the conduction-band bottom.", "Counting from the valence-band top, the study from r²SCAN's energies, in the same gap, has (+2/+1) at 2.89 eV; (+1/0) at 4.57 eV; (0/−1) at 5.39 eV; (−1/−2) at 5.84 eV.", "At a charge of +2, its 2 nearest Ca (at first 2.30 Å away) move about 0.25 Å outwards, and its 2 nearest La (at first 2.31 Å away) move about 0.15 Å outwards. At a charge of +1, with one unpaired electron and 68% of the atoms' spin on two La and one Ca, its 2 nearest Ca (at first 2.30 Å away) move about 0.1 Å outwards, and its 2 nearest La (at first 2.31 Å away) move about 0.1 Å outwards. At a charge of 0, its 2 nearest Ca (at first 2.30 Å away) move by under 0.05 Å on average, and its 2 nearest La (at first 2.31 Å away) move about 0.05 Å outwards. At a charge of −1, with one unpaired electron and 73% of the atoms' spin on two La, its 2 nearest Ca (at first 2.30 Å away) move by under 0.05 Å on average, and its 2 nearest La (at first 2.31 Å away) move about 0.05 Å inwards. At a charge of −2, its 2 nearest Ca (at first 2.30 Å away) move about 0.05 Å inwards, and its 2 nearest La (at first 2.31 Å away) move by under 0.05 Å on average.", "At a charge of +2, HSE06 leaves a force of 1.0 eV/Å, net of any in the perfect cell, on an atom, so that state might gain up to some tenths of an eV by relaxing.", "Much of the conduction-band bottom lies on La, whose 4f levels r²SCAN misplaces, so the defect's levels are less sure than usual. That near the conduction-band bottom, and at so high a charge, (−1/−2) may not lie in the gap at all, given the error of the correction for the cell's size.", "In the study in r²SCAN, the last electron at a charge of −1 and −2 is bound hardly more deeply, if at all, than one that traps itself in the perfect crystal, which gains 0.71 eV with its self-interaction avoided. So it may belong or pass to the host, and those charges may not be stable. HSE06 often makes so wide a gap too narrow, by a few tenths of an eV or, in the widest, by over 2 eV, so levels may lie further from one edge or both than is given, and one just inside the true gap may be missed."]}, "run_times": {"this_property": ["Our DFT code, r²SCAN single point (18 atoms, 48 k-points): 15 s on 4 vCPUs (AMD EPYC).", "Our DFT code, HSE06 single point (18 atoms, 24 k-points): 41 s on 16 vCPUs (AMD EPYC).", "Our DFT code, r²SCAN single point with band energies (18 atoms, 81 k-points, bands at 4 k-points): 18 s on 4 vCPUs (AMD EPYC).", "Our DFT code, r²SCAN DFPT Γ-point phonons, permittivity and Born charges with their ground state (18 atoms, 48 k-points, further k-points of its own for the field's response): 48 s on 16 vCPUs (AMD EPYC).", "pydefect, finite-size charge corrections, 27 runs: 2 to 3 s each on 4 vCPUs, summing to 60 s.", "Its runs, timed or not, include those on the perfect crystal, and the semilocal search for the defect's structures."]}}